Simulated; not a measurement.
{"formula": "Co6GaAl5", "space_group": "Cmmm", "property": "surface energy and work function", "of": {"face": "(0 2 1)", "terminations": ["Co, with Ga at 0.34 Å beneath it as cut", "Al, with Co at 0.34 Å, Al at 0.70 Å, Co at 1.03 Å, Al at 1.37 Å, Co at 1.72 Å, Al at 2.05 Å, Co at 2.41 Å and Al at 2.75 Å beneath it as cut"]}, "method": {"name": "r²SCAN on a slab", "program": "dft", "known_error": "In our r²SCAN tests on four faces of Fe and Ni, work functions were 0.25 to 1.0 eV too low, and Fe's mean surface energy matched measurement; other magnets' are untested."}, "notes": ["The slab was started in the crystal's magnetic order, and no other was tried at the face.", "The surface stress is rough: in our test on one face of a metal, it went from 0.8 to 1.9 N/m with the mesh and the thickness.", "The moments are sizes, for each element's outermost atoms, however deep those lie. Each is within a sphere whose radius is about 0.4 of its atom's shortest bond, so a change in that bond at the face changes the value by that alone.", "The cut breaks 33.0 Co–Al (2.45 to 2.47 Å), 21.0 Co–Co (2.81 to 2.89 Å), 12.0 Al–Al (2.81 to 2.89 Å), 9.0 Co–Ga (2.46 Å) and 6.0 Ga–Al (2.81 to 2.82 Å) bonds per nm², for the two new faces together.", "The slab's two sides differ, so its energy and stress are their means, and any pair of numbers is in the order of the terminations.", "The slab is bare and stoichiometric. A learned potential (PET-OMat) chose its cut and starting positions, from which r²SCAN relaxed it, with its middle held. A reconstruction may have been missed, and no other thickness was tried.", "The remaining notes are on the crystal's structure and ground state.", "r²SCAN can give a metal moments that are too large, or that the real one lacks, and can choose the wrong order."], "caution": "The crystal's structure or ground state is in some doubt; see the notes after the results.", "structure": {"cell": {"a": 4.032, "b": 12.099, "c": 5.622}, "sites": [["Co", "4k", 0, 0, 0.2498], ["Co", "8n", 0, 0.3334, 0.2501], ["Ga", "2b", 0.5, 0, 0], ["Al", "2c", 0.5, 0, 0.5], ["Al", "4i", 0, 0.1678, 0], ["Al", "4j", 0, 0.1669, 0.5]], "relaxed_in": "r²SCAN", "starting_structure": "a calculated one from the Alexandria database", "slab": {"atoms": 72, "thickness_A": 12.4, "surface_cell": {"a": 8.06, "b": 8.46, "gamma": 102.6}}}, "values": {"mean_surface_energy_J_per_m2": 2.62, "work_function_eV": [4.34, 4.44], "mean_tensile_surface_stress_averaged_over_directions_N_per_m": 1.7, "outer_atoms_move_out_from_slab_middle_A": [{"Co": -0.13}, {"Al": -0.1}], "moment_within_spheres_of_topmost_atoms_μB": [{"Co": 1.81}, {"Co": 1.51}], "their_moment_within_spheres_in_the_crystal_μB": [{"Co": 0.62}, {"Co": 0.66}]}, "ground_state": {"method": "r²SCAN", "program": "dft", "energy_above_hull_meV_per_atom": 0, "magnetic_order": "antiferromagnetic"}, "notes_on_the_results": {"notes": ["Another cut of this face gives 2.6 J/m², as the mean of its two sides.", "Another cut of this face gives 2.64 J/m².", "The remaining notes are on the crystal's structure and ground state.", "In its magnetic order, a distortion strains the crystal by up to 1.5%, which is averaged out in the structure that is given."]}, "run_times": {"this_property": ["The learned potential PET-OMat, first guess at the structure, which DFT may not use (24 atoms): 8 s on 4 vCPUs (AMD EPYC).", "The learned potential PET-OMat, screening and relaxations of candidate slabs, 4 runs: from 43 s (at most 96 atoms, 1 face) to 2.8 min (at most 96 atoms, 10 faces) on 16 vCPUs, summing to 5.8 min.", "r²SCAN relaxation in a fixed cell, 6 runs (spin-polarised, cell with vacuum, 5 steps): from 92 s (48 atoms, 35 k-points) to 18 min (72 atoms, 25 k-points) on 16 vCPUs (Intel Xeon), summing to 46 min.", "r²SCAN single point, 9 runs (spin-polarised): from 46 s (24 atoms, 770 k-points) to 16 min (72 atoms, 49 k-points, cell with vacuum) on 16 vCPUs, summing to 62 min.", "Together these used 30 vCPU-hours.", "These runs were for 6 cuts of its faces together."]}}